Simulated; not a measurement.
{"formula": "C11H8N2S", "space_group": "P2_1", "property": "effective masses", "method": {"name": "r²SCAN+rVV10 without spin–orbit coupling or phonons, as the bare bands' conductivity masses, averaged over each edge's carriers at 300 K", "program": "The DFT code and BoltzTraP2 26.3.1"}, "notes": ["A carrier's mass is the harmonic mean over directions.", "The distance to the next band is the least at one k-point, among the states within 0.1 eV of the edge.", "A density-of-states mass gives the effective density of states at 300 K, and can lie under the conductivity mass where a band isn't parabolic.", "The remaining notes are on the crystal's structure and ground state.", "In a crystal of molecules, the gap in r²SCAN+rVV10 was typically 35 to 45% narrower than by G₀W₀ in our tests."], "values": {"electron_mass_mₑ": 3.9, "electron_masses_by_direction_mₑ": {"along a": 2.1, "along b": 6.4, "normal to the ab plane": 7.0}, "electron_density_of_states_mass_mₑ": 3.8, "effective_density_of_conduction_states_at_300_K_per_cm3": 1.9e+20, "conduction_bottom_at": "Γ", "distance_to_the_next_conduction_band_eV": 0.05, "hole_mass_mₑ": 6.3, "hole_masses_by_direction_mₑ": {"at 5° from [101]": 4.0, "along b": 6.5, "at 21° from [10−1]": 14}, "hole_density_of_states_mass_mₑ": 4.8, "effective_density_of_valence_states_at_300_K_per_cm3": 2.7e+20, "valence_top_at": "Γ", "distance_to_the_next_valence_band_eV": 0.02}, "structure": {"cell": {"a": 6.413, "b": 7.045, "c": 10.271, "beta": 105.92}, "sites": [["C", "2a", 0.0027, 0, 0.0021], ["C", "2a", 0.0059, 0.9775, 0.698], ["C", "2a", 0.0449, 0.9829, 0.1411], ["C", "2a", 0.1647, 0.9386, 0.9452], ["C", "2a", 0.2084, 0.4303, 0.3247], ["C", "2a", 0.2213, 0.6106, 0.5159], ["C", "2a", 0.2429, 0.9092, 0.2214], ["C", "2a", 0.338, 0.5083, 0.447], ["C", "2a", 0.366, 0.8678, 0.0239], ["C", "2a", 0.4052, 0.8531, 0.1648], ["C", "2a", 0.4827, 0.827, 0.928], ["H", "2a", 0.0774, 0.5273, 0.8102], ["H", "2a", 0.1481, 0.5583, 0.0596], ["H", "2a", 0.27, 0.343, 0.2571], ["H", "2a", 0.2659, 0.8949, 0.3293], ["H", "2a", 0.2786, 0.682, 0.6125], ["H", "2a", 0.3559, 0.2694, 0.0544], ["H", "2a", 0.4424, 0.298, 0.7724], ["H", "2a", 0.5116, 0.4882, 0.4823], ["N", "2a", 0.1729, 0.9345, 0.8131], ["N", "2a", 0.3676, 0.8664, 0.8034], ["S", "2a", 0.0491, 0.1177, 0.5697]], "relaxed_in": "r²SCAN+rVV10", "starting_structure": "a measured one from the Crystallography Open Database"}, "ground_state": {"method": "r²SCAN+rVV10", "program": "dft", "energy_above_hull_meV_per_atom": 269, "magnetic_order": "none"}, "notes_on_the_results": {"notes": ["The remaining notes are on the crystal's structure and ground state.", "Its volume ends 5% smaller than in the measured structure from which it began. The calculation leaves out thermal and zero-point expansion."], "on_the_method": {"known_error": "We have no test on crystals of molecules or on bands as narrow as its electrons' and holes', whose masses depend strongly on the functional, and whose real carriers often hop as small polarons."}}, "run_times": {"this_property": ["r²SCAN+rVV10 single point with band energies, 5 runs (44 atoms, 24 k-points): from 16 s (bands at 39 k-points) to 58 s (bands at 320 k-points) on 16 vCPUs (AMD EPYC), summing to 2.9 min.", "BoltzTraP2, band interpolation and Boltzmann transport (44 atoms, 4 bands, 329 irreducible k-points): 4 s on 4 vCPUs (AMD EPYC).", "Together these used 46 vCPU-minutes."]}}